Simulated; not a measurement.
{"formula": "FeAl", "space_group": "Pm-3m", "property": "the elastic constants, and the bulk, shear and Young's moduli", "method": {"name": "small strains, starting from the crystal as relaxed in vdW-DF-cx", "program": "VASP 6.6.1", "run_in": "vdW-DF-cx", "as_run": ["VASP strained the relaxed crystal, in vdW-DF-cx."], "in_general": "The cell is strained slightly along each independent direction, its atoms are relaxed, and the elastic constants are read from the stresses, in the ground state's own method and magnetic order. The moduli are Hill's means for a dense polycrystal at 0 K. They say how a perfect crystal gives at first, and nothing of when it yields or breaks. Our DFT code, VASP or ABINIT gives the forces and stresses, and our own scripts fit the constants to them. Outside our DFT code they also relax the atoms, and they correct VASP's stress for its cutoff."}, "notes": ["VASP strained the relaxed crystal, in vdW-DF-cx."], "structure": {"cell": {"a": 2.852}, "sites": [["Fe", "1a", 0, 0, 0], ["Al", "1b", 0.5, 0.5, 0.5]], "relaxed_in": "vdW-DF-cx", "starting_structure": "a measured one from the Crystallography Open Database"}, "values": {"bulk_modulus_in_GPa": 187, "shear_modulus_in_GPa": 107, "Young's_modulus_in_GPa": 270}, "notes_on_the_results": {"notes": ["Elastic constants in GPa (atoms relaxed under strains of about 2%): C₁₁ = 275, C₁₂ = 144, C₄₄ = 149.", "A polycrystal, by Hill's mean: bulk modulus 187 GPa, shear modulus 107 GPa, Young's modulus 270 GPa, Poisson's ratio 0.26."]}, "run_times": {"this_calculation": ["The learned potential PET-OMat, finite-difference Hessian to precondition DFT's relaxation, 3 runs (2 atoms): 1 s each on 4 vCPUs (AMD EPYC), summing to 3 s.", "VASP, vdW-DF-cx relaxation in a fixed cell for the elastic constants, 3 runs (2 atoms, 29×29×29 k-mesh, spin-polarised, 1 step): 53 s to 6.0 min each on 16 vCPUs, summing to 13 min.", "Together these used 3.5 vCPU-hours."]}}